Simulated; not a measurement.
{"formula": "AgAlSe2", "space_group": "R-3m", "property": "elastic stiffness", "method": {"name": "r²SCAN, from the stresses under strains of about 1% with the atoms relaxed, at 0 K", "program": "dft", "known_error": "In our tests of r²SCAN on semiconductors and insulators without moments, the bulk modulus was typically 6% from the measured one (167 crystals), and the shear modulus 4%, mostly too high (57)."}, "notes": ["The constants are the independent ones, in Voigt's notation, with x along a and y in the plane of a and b.", "The first three moduli are a polycrystal's, as Hill's means of Reuss's and Voigt's bounds, and they give the sound speeds and the Debye temperature. The hydrostatic bulk modulus is a single crystal's, in the limit of zero pressure. The minimum conductivity is Cahill's estimate of what vibrations alone would carry in the same solid fully disordered, at high temperature, and isn't the crystal's.", "An elastically stable crystal can still have unstable vibrations.", "The remaining notes are on the crystal's structure and ground state.", "r²SCAN puts Cu's and Ag's filled d levels too high, so such a compound's gap is typically 0.6 to 1.1 eV too narrow, and can close."], "caution": "Some of these results are doubtful; see the notes after them.", "structure": {"cell": {"a": 3.737, "c": 22.996}, "sites": [["Ag", "3a", 0, 0, 0], ["Al", "3b", 0, 0, 0.5], ["Se", "6c", 0, 0, 0.1075]], "relaxed_in": "r²SCAN", "starting_structure": "a calculated one from the Alexandria database"}, "values": {"bulk_modulus_GPa": 62.1, "shear_modulus_GPa": 15.5, "young_modulus_GPa": 42.8, "poisson_ratio": 0.39, "elastically_stable": true, "elastic_constants_GPa": {"C11": 95.3, "C12": 29.0, "C13": 30.4, "C33": 228, "C44": 1.6, "C14": 5.3}, "density_g_per_cm3": 5.24, "hydrostatic_bulk_modulus_GPa": 57.8, "bulk_modulus_bounds_GPa": [57.8, 66.5], "shear_modulus_bounds_GPa": [1.7, 29.2], "universal_anisotropy_index": 80, "bulk_over_shear_modulus": 4.02, "young_moduli_along_x_y_z_GPa": [49.2, 49.2, 213], "linear_compressibilities_along_x_y_z_per_TPa": [7.46, 7.46, 2.39], "longitudinal_sound_speed_km_per_s": 3.97, "transverse_sound_speed_km_per_s": 1.72, "mean_sound_speed_km_per_s": 1.94, "debye_temperature_K": 203, "minimum_lattice_thermal_conductivity_W_per_m_K": 0.51}, "measured": ["Measured on AgAlSe2 (chalcopyrite, I-42d): density 5.07 g/cm³ (X-ray)."], "ground_state": {"method": "r²SCAN", "program": "dft", "energy_above_hull_meV_per_atom": 104, "magnetic_order": "none"}, "notes_on_the_results": {"notes": ["The crystal is so anisotropic that its polycrystal's shear modulus, and what follows from that, is only a rough guide. The stiffness against a strain in the proportions ε₁ = −0.1, ε₂ = 0.1, ε₄ = 1 is so near zero that a small error could make the crystal unstable.", "With so soft a strain, the shear modulus, and all that follows from that, is rough.", "The remaining notes are on the crystal's structure and ground state.", "The crystal lies 104 meV per atom above another structure of this formula, a measured one (COD 1509160) in space group I-42d."]}, "run_times": {"this_property": ["r²SCAN relaxation in a fixed cell for the elastic constants, 5 runs (4 atoms, 242 k-points): from 7 s (3 steps) to 13 s (4 steps) on 4 vCPUs (AMD EPYC), summing to 57 s."]}}